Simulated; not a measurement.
{"formula": "Cs3K2AuBi2", "space_group": "R-3m", "property": "Mössbauer parameters", "of": {"nucleus": "197Au"}, "method": {"name": "r²SCAN+rVV10", "program": "dft", "known_error": "Those of linear gold(I) were 11 to 38% too small, and those of square-planar gold(III) up to 1.9 mm/s off, most of all where the measured one is near zero."}, "notes": ["Spin–orbit coupling is left out, which can move the gradients at and beside Au and Bi. In our tests it moved some heavy elements' by next to nothing, and Bi's in Bi₂Se₃ by over half.", "The line was fitted to shifts from −1.47 to +2.45 mm/s, so one outside that range may be further off.", "The remaining notes are on the crystal's structure and ground state.", "Without spin–orbit coupling, the gap in r²SCAN+rVV10 of a compound of Pb, Bi or Po can be far wider than the real one, as it is in PbTe and Bi₂Te₃.", "With spin–orbit coupling a gap in r²SCAN+rVV10 is usually too narrow, so it needn't be nearer the real one than the gap without."], "structure": {"cell": {"a": 6.249, "c": 29.63}, "sites": [["Cs", "3a", 0, 0, 0], ["Cs", "6c", 0, 0, 0.1391], ["K", "6c", 0, 0, 0.2846], ["Au", "3b", 0, 0, 0.5], ["Bi", "6c", 0, 0, 0.4072]], "relaxed_in": "r²SCAN+rVV10", "starting_structure": "a guess, made by putting other elements into another crystal's structure, and relaxing or resizing it with learned potentials"}, "values": {"sites": {"Au": {"isomer_shift_mm_per_s": null, "quadrupole_splitting_mm_per_s": -4.88, "Vzz_1e21_V_per_m2": -46.0, "asymmetry": 0, "Vzz_axis": "along c (towards a neighbouring Bi)"}}}, "ground_state": {"method": "r²SCAN+rVV10", "program": "dft", "energy_above_hull_meV_per_atom": 0, "magnetic_order": "none"}, "notes_on_the_results": {"notes": ["The parameters are for atoms at rest. Velocities are for the γ ray of 77.3 keV. The splitting has the sign of eQVzz, for the ground level's tabulated quadrupole moment Q of +547 mb (Stone, IAEA, INDC(NDS)-0833, 2021).", "At Au the isomer shift comes out as +4.40 mm/s.", "By Löwdin's projections in the DFT code, Au's d orbitals hold 9.72 electrons, and dxy + dx²−y² − (dxz + dyz)/2 − dz² is +0.11, with z along the axis of Vzz. These counts move charge from anions to cations, so they compare only between sites with like neighbours, and to about 0.03 electron. A positive imbalance makes Vzz more positive, but uneven p orbitals, which aren't counted, often outweigh it.", "The isomer shift is against a source in Pt, from the density at the nucleus by a straight line that is fitted to the measured shifts of 12 sites. It misses those by nearly a fifth of their range, so the shift isn't given as a value."]}, "run_times": {"this_property": ["r²SCAN+rVV10 single point with electric field gradients (8 atoms, 108 k-points): 31 s on 4 vCPUs (Intel Xeon).", "r²SCAN+rVV10 single point (8 atoms, 108 k-points): 31 s on 4 vCPUs (Intel Xeon).", "Together these used 4.1 vCPU-minutes."]}}